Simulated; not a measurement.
{"formula": "FrCdSbTe3", "space_group": "P2_1/m", "property": "orbital make-up of the electronic states", "method": {"name": "r²SCAN+rVV10, with Löwdin's projections of the states", "program": "our DFT code", "known_error": "In our tests on 61 crystals, our DFT code and VASP agreed within 0.05 eV on a centre and 1 point on a share nine times in ten, but another choice of orbitals often changes a share by 10 to 60% of itself, and typically moves a centre by 0.1 eV, or by 0.3 for an early metal's d and 0.7 for a metal's p."}, "notes": ["Our DFT code projects the states on free atoms' orbitals, made orthogonal by Löwdin's method, and our own script averages over energy, so counts and shares are approximate.", "A shell's centre is the mean energy of the middle 80% of its filled states, over all its element's atoms, and its marks are the means around their 10% and 90% points. Its count includes its share of the bonds, so a formally empty shell has one too.", "In our tests against measurement (in arXiv:1505.05245 and arXiv:2007.11150), r²SCAN put the d states of Zn and Cd 1.6 to 3.2 eV too high.", "Energies are from the valence-band top, and states are counted down to −17 eV. A shell may have gaps between its marks, so its centre is a mean and needn't be a level. Weight in a distant band can pull a mark far out, and the centre too.", "The shares of the highest filled and the lowest empty state are means over any states that are degenerate with them. Those within 0.3 eV can differ, since a flatter band nearby can outweigh that state.", "The rest of the states lies in shells that aren't named, such as most elements' outer s, or in no orbital, as between the atoms. Most metals' empty p shells aren't projected on, so their neighbours' counts and shares take in part of that weight.", "These states are calculated without spin–orbit coupling, which would split Sb 5p and Te 5p.", "The remaining notes are on the crystal's structure and ground state.", "Nearly all the compounds of Fr from which the hull is built are copies of like elements' compounds, so a missing competing phase is likelier than usual.", "The gap in r²SCAN+rVV10 is typically 20 to 30% too narrow, by our tests.", "With spin–orbit coupling a gap in r²SCAN+rVV10 is usually too narrow, so it needn't be nearer the real one than the gap without."], "values": {"filled_shells": {"Cd 4d": {"electrons_per_atom": 10.0, "centre_eV": -8.41, "lower_mark_eV": -8.8, "upper_mark_eV": -8.1}, "Sb 5s": {"electrons_per_atom": 1.9, "centre_eV": -8.31, "lower_mark_eV": -11.8, "upper_mark_eV": -1.2}, "Sb 5p": {"electrons_per_atom": 2.7, "centre_eV": null, "lower_mark_eV": null, "upper_mark_eV": -1.8}, "Te 5s": {"electrons_per_atom": 1.9, "centre_eV": -10.49, "lower_mark_eV": -11.5, "upper_mark_eV": -7.0}, "Te 5p": {"electrons_per_atom": 4.7, "centre_eV": -1.81, "lower_mark_eV": -4.5, "upper_mark_eV": -0.5}}, "shares_within_0.3_eV_of_the_valence_band_top_percent": {"Te 5p": 80, "Sb 5s": 13, "Sb 5p": 2, "the rest": 4}, "shares_within_0.3_eV_of_the_conduction_band_bottom_percent": {"Sb 5p": 56, "Te 5p": 26, "Te 5s": 9, "the rest": 10}, "shares_of_the_highest_filled_state_percent": {"Te 5p": 81, "Sb 5s": 14, "Sb 5p": 2, "the rest": 3}, "shares_of_the_lowest_empty_state_percent": {"Sb 5p": 58, "Te 5p": 19, "Te 5s": 11, "the rest": 12}}, "structure": {"cell": {"a": 10.006, "b": 4.537, "c": 11.117, "beta": 110.61}, "sites": [["Fr", "2e", 0.2225, 0.25, 0.263], ["Cd", "2e", 0.0837, 0.25, 0.6204], ["Sb", "2e", 0.6722, 0.25, 0.1195], ["Te", "2e", 0.1201, 0.25, 0.8847], ["Te", "2e", 0.527, 0.25, 0.8484], ["Te", "2e", 0.7846, 0.25, 0.4497]], "relaxed_in": "r²SCAN+rVV10", "starting_structure": "a guess, made by putting other elements into another crystal's structure, with its cell estimated from like compounds, by learned potentials and a fit to DFT's volumes"}, "ground_state": {"method": "r²SCAN+rVV10", "program": "our DFT code", "energy_above_hull_meV_per_atom": 3, "magnetic_order": "none"}, "notes_on_the_results": {"notes": ["Part of Sb 5p lies far down, among the s bands, which pull its lower mark down to −8.9 eV, and can pull its centre too, which comes out at −3.48 eV, so neither is given as a value."]}, "run_times": {"this_property": ["Our DFT code, r²SCAN+rVV10 single point with density of states (12 atoms, 54 k-points, 432-point k-mesh for the density of states): 54 s on 16 vCPUs (AMD EPYC)."]}}